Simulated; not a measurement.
{"formula": "CsCdInTe3", "space_group": "C2/c", "property": "relaxed structure and ground state", "method": {"name": "HSEsol", "program": "dft", "in_general": "The crystal is relaxed with density functional theory in a plane-wave PAW code, using HSEsol, a hybrid of PBEsol with a quarter of exact exchange at short range, with spin. DFT starts from a learned potential's guess (PET-MAD or PET-OMat) where that lies near the starting structure, and from the starting structure too where the guess goes far. A few collinear magnetic orders are tried wherever a moment survives, and the relaxation keeps the starting symmetry unless such an order lowers it. All this is at 0 K, for perfectly ordered crystals, without zero-point energy, spin–orbit coupling, a Hubbard U or long-range dispersion forces. Here r²SCAN relaxes each crystal first and searches its magnetic orders. HSEsol then relaxes it again on a coarser k-mesh, and its energy is corrected to the usual mesh by the change that r²SCAN shows between the two. In HSE06, where we tested it, that leaves an error of about 2 meV per atom in an insulator, and up to 20 in a metal. Where both functionals give a crystal no moments and a gap of over 0.15 eV, and r²SCAN shows that the coarser mesh displaces its structure, that is corrected in the same way.", "caveats": ["Spin–orbit coupling, which is left out, may narrow this gap. In our tests on 257 tellurides, pooled over methods from PBE and r²SCAN to hybrids and G₀W₀, it took 0.2 eV off the gap in the median, and up to 0.6.", "HSEsol keeps HSE06's screening length, which HSE06's authors chose partly by its agreement with 13 solids' measured band gaps, and this crystal may have been among them."]}, "values": {"volume_Å3_per_atom": 39.58, "density_g_per_cm3": 5.19, "formation_energy_eV_per_atom": -0.762, "band_gap_eV": 2.07, "least_direct_gap_eV": 2.07, "magnetic_order": "none"}, "structure": {"cell": {"a": 12.551, "b": 12.551, "c": 24.326, "beta": 97.39}, "sites": [["Cs", "8f", 0.0817, 0.312, 0.0773], ["Cs", "8f", 0.1678, 0.0625, 0.4227], ["Cd", "4e", 0, 0.4391, 0.25], ["Cd", "4e", 0, 0.9355, 0.25], ["Cd", "8f", 0.2482, 0.3127, 0.75], ["In", "8f", 0.0321, 0.3127, 0.8783], ["In", "8f", 0.218, 0.0626, 0.6218], ["Te", "8f", 0.0755, 0.1878, 0.5516], ["Te", "8f", 0.0978, 0.0719, 0.1795], ["Te", "8f", 0.1171, 0.4474, 0.6795], ["Te", "8f", 0.133, 0.3028, 0.3205], ["Te", "8f", 0.1524, 0.1779, 0.8206], ["Te", "8f", 0.1745, 0.4376, 0.9484]], "relaxed_in": "HSEsol", "starting_structure": "a measured one from the Crystallography Open Database", "before_relaxation": {"space_group": "C2/c", "cell": {"a": 12.523, "b": 12.517, "c": 24.441, "beta": 97.38}, "sites": [["Cs", "8f", 0.0813, 0.3122, 0.0762], ["Cs", "8f", 0.1681, 0.0627, 0.4238], ["Cd", "4e", 0, 0.4395, 0.25], ["Cd", "4e", 0, 0.9357, 0.25], ["Cd", "8f", 0.2478, 0.3127, 0.75], ["In", "8f", 0.0321, 0.3124, 0.8782], ["In", "8f", 0.218, 0.0625, 0.6221], ["Te", "8f", 0.0756, 0.1875, 0.552], ["Te", "8f", 0.0979, 0.0718, 0.1795], ["Te", "8f", 0.1172, 0.4477, 0.6793], ["Te", "8f", 0.1331, 0.3033, 0.3205], ["Te", "8f", 0.1525, 0.1774, 0.8206], ["Te", "8f", 0.1746, 0.4374, 0.9479]]}}, "measured": ["Measured at an unlisted temperature: a = 12.523 Å, b = 12.517 Å, c = 24.441 Å and β = 97.38° (Li et al., Chemistry of Materials, 2013; COD 4001777). The relaxed volume is the same. In the measured cell, the relaxed fractional coordinates put every atom within 0.03 Å of its measured place."], "notes_on_the_results": {"notes": ["Relaxed CsCdInTe₃: space group C2/c, 48 atoms in the primitive cell, 39.58 Å³ per atom, 5.19 g/cm³", "Neighbours: Cs1 and Cs2 have 8 Te (6 at 3.82 to 3.90 and 2 at 4.48 Å) and 2 Cs at 4.43 to 4.45 Å. Cd1, Cd2 and Cd3 have 4 Te at 2.79 to 2.82 Å [CdTe₄ tetrahedron, angles 105 to 119°]. In1 and In2 have 4 Te at 2.76 to 2.79 Å [InTe₄ tetrahedron, angles 105 to 120°]. Te1 and Te6 have 2 In at 2.79 Å (105° apart) and 4 Cs (2 at 3.82 and 2 at 4.48 Å). Te2, Te3, Te4 and Te5 have 1 In at 2.76 to 2.77 Å, 2 Cd at 2.79 to 2.82 Å and 2 Cs at 3.90 Å.", "Formation energy: −0.762 eV per atom, from bcc Cs (space group Im-3m), hcp Cd (space group P6_3/mmc), tetragonal In (space group I4/mmm) and trigonal Te (space group P3_121).", "Magnetism: no moments.", "r²SCAN had relaxed the crystal to 41.39 Å³ per atom.", "Band gap (HSEsol): 2.07 eV, direct, at Γ. Spin–orbit coupling, which is left out, may narrow this gap. In our tests on 257 tellurides, pooled over methods from PBE and r²SCAN to hybrids and G₀W₀, it took 0.2 eV off the gap in the median, and up to 0.6. On this structure r²SCAN's gap is 1.82 eV, and direct."]}, "run_times": {"this_calculation": ["The learned potential PET-MAD, first guess at the structure, which DFT may not use (48 atoms): 14 s on 4 vCPUs (AMD EPYC).", "r²SCAN single point, 3 runs (48 atoms): from 53 s (24 k-points) to 73 s (9 k-points, spin-polarised) on 16 vCPUs, summing to 3.1 min.", "r²SCAN single point, 2 runs (48 atoms, 4 k-points): 35 to 37 s each on 4 vCPUs (AMD EPYC).", "r²SCAN relaxation, 4 runs (48 atoms): from 28 s (4 k-points, 5 steps) to 3.0 min (24 k-points, 6 steps) on 16 vCPUs, summing to 6.3 min.", "HSEsol relaxation (48 atoms, 4 k-points, 7 steps): 70 min on 32 vCPUs (AMD EPYC).", "HSEsol single point, 2 runs (48 atoms, 4 k-points): 14 to 15 min each on 32 vCPUs (AMD EPYC).", "r²SCAN single point with band energies, 2 runs (48 atoms, 9 k-points): 28 s (bands at 12 k-points) and 44 s (bands at 26 k-points) on 16 vCPUs (AMD EPYC).", "Together these used 56 vCPU-hours."]}}